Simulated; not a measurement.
{"formula": "Ba3EuBr8", "space_group": "I4/mmm", "property": "band gap", "method": {"name": "HSE06, without phonons or spin–orbit coupling", "program": "our DFT code", "known_error": "In our tests on three rock-salt chalcogenides of divalent europium, HSE06's gap was 1 to 1.5 eV narrower than the measured one, and we have no test on its other compounds."}, "notes": ["The least direct gap is taken within one spin.", "With divalent europium this gap depends on the code: VASP's is usually about 0.3 eV narrower than our DFT code's.", "HSE06 with spin–orbit coupling isn't set up here for magnets.", "Coordinates of k are in the reciprocal axes of the conventional cell.", "The remaining notes are on the crystal's structure and ground state.", "r²SCAN can make the volume of a compound of divalent Eu 5% too small.", "r²SCAN puts europium's filled 4f states too high, so the real gap may be much wider than r²SCAN's.", "r²SCAN+rVV10 can choose the wrong magnetic order, or give one to a crystal that really has none."], "caution": "The crystal's structure or ground state is in some doubt; see the notes after the results.", "values": {"band_gap_eV": 3.76, "gap_type": "indirect, but nearly direct", "valence_top_at": "Γ", "conduction_bottom_at": "zone-boundary point k = (0, 0, 1)", "least_direct_gap_eV": 3.78, "least_direct_gap_at": "zone-boundary point k = (0, 0, 1)", "band_gap_with_spin_orbit_eV": null}, "structure": {"cell": {"a": 7.574, "c": 15.137}, "sites": [["Ba", "2a", 0, 0, 0], ["Ba", "4d", 0, 0.5, 0.25], ["Eu", "2b", 0, 0, 0.5], ["Br", "16m", 0.244, 0.244, 0.3778]], "relaxed_in": "r²SCAN+rVV10", "starting_structure": "a calculated one, made by putting other elements into a structure from the Materials Project or the Crystallography Open Database and relaxing it with the learned potential PET-OMat"}, "ground_state": {"method": "r²SCAN+rVV10", "program": "our DFT code", "energy_above_hull_meV_per_atom": 31, "band_gap_eV": 1.53, "magnetic_order": "ferromagnetic", "kind_of_order_is_decided_in_this_method": false}, "notes_on_the_results": {"notes": ["Both edges belong to the majority spin.", "The remaining notes are on the crystal's structure and ground state.", "The magnetic order is undecided, since the lowest states are too close to rank with confidence. The spins lie 7.6 Å or more apart and hardly couple, so they would be paramagnetic at all but the lowest temperatures."]}, "run_times": {"this_property": ["Our DFT code, HSE06 single point with band energies (12 atoms, 16 k-points, bands at 2 k-points, spin-polarised): 22 s on 16 vCPUs (AMD EPYC)."]}}